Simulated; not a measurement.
{"series": "on β-Si₃N₄(0001) with 6.0 NH₂ and 6.0 NH per nm²: a precursor of Al binds at N–H and loses Me as CH₄", "what_changes": "the rest of the precursor", "about": "These values are gathered from the members' own records, and the series may have further members that aren't given here. A pair of members is compared in the methods that have both. The methods disagree on it if two put it in opposite orders, each by more than any stated margin, and it's otherwise too close to tell if one is within that margin. Signs are counted likewise. A percentage is null where the mean size is within the margin. Agreement between methods doesn't show that they're right.", "quantities": [{"quantity": "the barrier from the lowest earlier minimum on the surface to the saddle, in eV", "methods_and_checks": ["Plane-wave PAW DFT on slabs in the DFT code, with no zero-point terms. A learned potential proposed the structures, r²SCAN+rVV10 converged them, and any other method is a single point on those. This sort of step missed our check against measurements. Against 4 measured apparent activation energies, of silanes with silica's OH and of water with Al–CH₃, with zero-point terms added, r²SCAN+rVV10 was off by 0.27 eV on average (31% of their mean size), and too low in 2. On the same structures the error was 0.26 eV (30%) in HSE06-D3(BJ), 0.28 eV (33%) in rev-vdW-DF2, 0.48 eV (56%) in RPBE. Of 5 differences over 0.3 eV between those cases, r²SCAN+rVV10 had the right sign in 3, and was off by 0.45 eV (55%) on average. One reference was measured in supercritical CO₂, and one is our slope through two measured rates. No barrier of a metal precursor, or on a nitride, was checked. As a rough test of energies, one molecule's ligand exchanges in r²SCAN+rVV10 released this share of a whole cycle's measured heat, which includes the film's condensation: 72% for Al₂O₃. RPBE has no dispersion term, so can put a state that dispersion binds, as it does a large adsorbed molecule, far too high. The methods' agreement is therefore also counted without it. A value “on a cluster” is a hybrid's on the slab, corrected to the named method on a cluster that is cut from it, and so isn't independent of that hybrid's."], "members": [{"member": "AlMe₂(OiPr) monomer", "r²SCAN+rVV10": 1.38, "CCSD(T) on a cluster": 1.58, "HSE06-D3(BJ)": 1.43, "rev-vdW-DF2": 1.3, "RPBE": 1.16, "ωB97M-V": 1.56}, {"member": "AlMe₂Cl monomer", "r²SCAN+rVV10": 1.37, "CCSD(T) on a cluster": 1.57, "HSE06-D3(BJ)": 1.45, "rev-vdW-DF2": 1.33, "RPBE": 1.38, "ωB97M-V": 1.56}, {"member": "AlMe₃ monomer", "r²SCAN+rVV10": 1.16, "CCSD(T) on a cluster": 1.37, "HSE06-D3(BJ)": 1.22, "rev-vdW-DF2": 1.1, "RPBE": 1.13, "ωB97M-V": 1.35}], "agreement": {"margin": 0.03, "all methods but CCSD(T) on a cluster and RPBE": {"on_each_member's_sign": {"agree": 3, "disagree": 0}, "on_each_pair's_order": {"agree": 2, "disagree": 0, "too_close_to_tell": 1}}, "all methods": {"on_each_member's_sign": {"agree": 3, "disagree": 0}, "on_each_pair's_order": {"agree": 1, "disagree": 0, "too_close_to_tell": 2}}, "HSE06-D3(BJ) against r²SCAN+rVV10": {"on_each_member's_sign": {"agree": 3, "disagree": 0}, "on_each_pair's_order": {"agree": 2, "disagree": 0, "too_close_to_tell": 1}, "mean_difference": 0.0633, "mean_absolute_difference_as_percent_of_the_mean_size": 4.9, "mean_absolute_difference_in_changes_between_members_as_percent_of_their_mean_size": 13.6}, "rev-vdW-DF2 against r²SCAN+rVV10": {"on_each_member's_sign": {"agree": 3, "disagree": 0}, "on_each_pair's_order": {"agree": 2, "disagree": 0, "too_close_to_tell": 1}, "mean_difference": -0.06, "mean_absolute_difference_as_percent_of_the_mean_size": 4.6, "mean_absolute_difference_in_changes_between_members_as_percent_of_their_mean_size": 18.2}, "ωB97M-V against r²SCAN+rVV10": {"on_each_member's_sign": {"agree": 3, "disagree": 0}, "on_each_pair's_order": {"agree": 2, "disagree": 0, "too_close_to_tell": 1}, "mean_difference": 0.187, "mean_absolute_difference_as_percent_of_the_mean_size": 14.3, "mean_absolute_difference_in_changes_between_members_as_percent_of_their_mean_size": 4.5}, "CCSD(T) on a cluster against r²SCAN+rVV10": {"on_each_member's_sign": {"agree": 3, "disagree": 0}, "on_each_pair's_order": {"agree": 2, "disagree": 0, "too_close_to_tell": 1}, "mean_difference": 0.203, "mean_absolute_difference_as_percent_of_the_mean_size": 15.6, "mean_absolute_difference_in_changes_between_members_as_percent_of_their_mean_size": 4.5}, "RPBE against r²SCAN+rVV10": {"on_each_member's_sign": {"agree": 3, "disagree": 0}, "on_each_pair's_order": {"agree": 1, "disagree": 0, "too_close_to_tell": 2}, "mean_difference": -0.08, "mean_absolute_difference_as_percent_of_the_mean_size": 6.6, "mean_absolute_difference_in_changes_between_members_as_percent_of_their_mean_size": 104.5}}}, {"quantity": "the largest rise on the whole way from the reactants to the products, any desorption included, in eV", "methods_and_checks": ["Plane-wave PAW DFT on slabs in the DFT code, with no zero-point terms. A learned potential proposed the structures, r²SCAN+rVV10 converged them, and any other method is a single point on those. This sort of step missed our check against measurements. Against 4 measured apparent activation energies, of silanes with silica's OH and of water with Al–CH₃, with zero-point terms added, r²SCAN+rVV10 was off by 0.27 eV on average (31% of their mean size), and too low in 2. On the same structures the error was 0.26 eV (30%) in HSE06-D3(BJ), 0.28 eV (33%) in rev-vdW-DF2, 0.48 eV (56%) in RPBE. Of 5 differences over 0.3 eV between those cases, r²SCAN+rVV10 had the right sign in 3, and was off by 0.45 eV (55%) on average. One reference was measured in supercritical CO₂, and one is our slope through two measured rates. No barrier of a metal precursor, or on a nitride, was checked. As a rough test of energies, one molecule's ligand exchanges in r²SCAN+rVV10 released this share of a whole cycle's measured heat, which includes the film's condensation: 72% for Al₂O₃. RPBE has no dispersion term, so can put a state that dispersion binds, as it does a large adsorbed molecule, far too high. The methods' agreement is therefore also counted without it. A value “on a cluster” is a hybrid's on the slab, corrected to the named method on a cluster that is cut from it, and so isn't independent of that hybrid's."], "members": [{"member": "AlMe₂(OiPr) monomer", "r²SCAN+rVV10": 1.38, "CCSD(T) on a cluster": 1.58, "HSE06-D3(BJ)": 1.43, "rev-vdW-DF2": 1.3, "RPBE": 1.16, "ωB97M-V": 1.56}, {"member": "AlMe₂Cl monomer", "r²SCAN+rVV10": 1.37, "CCSD(T) on a cluster": 1.57, "HSE06-D3(BJ)": 1.45, "rev-vdW-DF2": 1.33, "RPBE": 1.38, "ωB97M-V": 1.56}, {"member": "AlMe₃ monomer", "r²SCAN+rVV10": 1.16, "CCSD(T) on a cluster": 1.37, "HSE06-D3(BJ)": 1.22, "rev-vdW-DF2": 1.1, "RPBE": 1.13, "ωB97M-V": 1.35}], "agreement": {"margin": 0.03, "all methods but CCSD(T) on a cluster and RPBE": {"on_each_member's_sign": {"agree": 3, "disagree": 0}, "on_each_pair's_order": {"agree": 2, "disagree": 0, "too_close_to_tell": 1}}, "all methods": {"on_each_member's_sign": {"agree": 3, "disagree": 0}, "on_each_pair's_order": {"agree": 1, "disagree": 0, "too_close_to_tell": 2}}, "HSE06-D3(BJ) against r²SCAN+rVV10": {"on_each_member's_sign": {"agree": 3, "disagree": 0}, "on_each_pair's_order": {"agree": 2, "disagree": 0, "too_close_to_tell": 1}, "mean_difference": 0.0633, "mean_absolute_difference_as_percent_of_the_mean_size": 4.9, "mean_absolute_difference_in_changes_between_members_as_percent_of_their_mean_size": 13.6}, "rev-vdW-DF2 against r²SCAN+rVV10": {"on_each_member's_sign": {"agree": 3, "disagree": 0}, "on_each_pair's_order": {"agree": 2, "disagree": 0, "too_close_to_tell": 1}, "mean_difference": -0.06, "mean_absolute_difference_as_percent_of_the_mean_size": 4.6, "mean_absolute_difference_in_changes_between_members_as_percent_of_their_mean_size": 18.2}, "ωB97M-V against r²SCAN+rVV10": {"on_each_member's_sign": {"agree": 3, "disagree": 0}, "on_each_pair's_order": {"agree": 2, "disagree": 0, "too_close_to_tell": 1}, "mean_difference": 0.187, "mean_absolute_difference_as_percent_of_the_mean_size": 14.3, "mean_absolute_difference_in_changes_between_members_as_percent_of_their_mean_size": 4.5}, "CCSD(T) on a cluster against r²SCAN+rVV10": {"on_each_member's_sign": {"agree": 3, "disagree": 0}, "on_each_pair's_order": {"agree": 2, "disagree": 0, "too_close_to_tell": 1}, "mean_difference": 0.203, "mean_absolute_difference_as_percent_of_the_mean_size": 15.6, "mean_absolute_difference_in_changes_between_members_as_percent_of_their_mean_size": 4.5}, "RPBE against r²SCAN+rVV10": {"on_each_member's_sign": {"agree": 3, "disagree": 0}, "on_each_pair's_order": {"agree": 1, "disagree": 0, "too_close_to_tell": 2}, "mean_difference": -0.08, "mean_absolute_difference_as_percent_of_the_mean_size": 6.6, "mean_absolute_difference_in_changes_between_members_as_percent_of_their_mean_size": 104.5}}}, {"quantity": "the saddle's energy from the gas, in eV", "methods_and_checks": ["Plane-wave PAW DFT on slabs in the DFT code, with no zero-point terms. A learned potential proposed the structures, r²SCAN+rVV10 converged them, and any other method is a single point on those. This sort of step missed our check against measurements. Against 4 measured apparent activation energies, of silanes with silica's OH and of water with Al–CH₃, with zero-point terms added, r²SCAN+rVV10 was off by 0.27 eV on average (31% of their mean size), and too low in 2. On the same structures the error was 0.26 eV (30%) in HSE06-D3(BJ), 0.28 eV (33%) in rev-vdW-DF2, 0.48 eV (56%) in RPBE. Of 5 differences over 0.3 eV between those cases, r²SCAN+rVV10 had the right sign in 3, and was off by 0.45 eV (55%) on average. One reference was measured in supercritical CO₂, and one is our slope through two measured rates. No barrier of a metal precursor, or on a nitride, was checked. As a rough test of energies, one molecule's ligand exchanges in r²SCAN+rVV10 released this share of a whole cycle's measured heat, which includes the film's condensation: 72% for Al₂O₃. RPBE has no dispersion term, so can put a state that dispersion binds, as it does a large adsorbed molecule, far too high. The methods' agreement is therefore also counted without it. A value “on a cluster” is a hybrid's on the slab, corrected to the named method on a cluster that is cut from it, and so isn't independent of that hybrid's."], "members": [{"member": "AlMe₂(OiPr) monomer", "r²SCAN+rVV10": -0.46, "CCSD(T) on a cluster": -0.26, "HSE06-D3(BJ)": -0.46, "rev-vdW-DF2": -0.28, "RPBE": 0.75, "ωB97M-V": -0.26}, {"member": "AlMe₂Cl monomer", "r²SCAN+rVV10": -0.4, "CCSD(T) on a cluster": -0.21, "HSE06-D3(BJ)": -0.45, "rev-vdW-DF2": -0.27, "RPBE": 0.57, "ωB97M-V": -0.19}, {"member": "AlMe₃ monomer", "r²SCAN+rVV10": -0.32, "CCSD(T) on a cluster": -0.13, "HSE06-D3(BJ)": -0.34, "rev-vdW-DF2": -0.2, "RPBE": 0.64, "ωB97M-V": -0.11}], "agreement": {"margin": 0.03, "all methods but CCSD(T) on a cluster and RPBE": {"on_each_member's_sign": {"agree": 3, "disagree": 0}, "on_each_pair's_order": {"agree": 2, "disagree": 0, "too_close_to_tell": 1}}, "all methods": {"on_each_member's_sign": {"agree": 0, "disagree": 3}, "on_each_pair's_order": {"agree": 1, "disagree": 2}}, "HSE06-D3(BJ) against r²SCAN+rVV10": {"on_each_member's_sign": {"agree": 3, "disagree": 0}, "on_each_pair's_order": {"agree": 2, "disagree": 0, "too_close_to_tell": 1}, "mean_difference": -0.0233, "mean_absolute_difference_as_percent_of_the_mean_size": 5.9, "mean_absolute_difference_in_changes_between_members_as_percent_of_their_mean_size": 35.7}, "rev-vdW-DF2 against r²SCAN+rVV10": {"on_each_member's_sign": {"agree": 3, "disagree": 0}, "on_each_pair's_order": {"agree": 2, "disagree": 0, "too_close_to_tell": 1}, "mean_difference": 0.143, "mean_absolute_difference_as_percent_of_the_mean_size": 36.4, "mean_absolute_difference_in_changes_between_members_as_percent_of_their_mean_size": 42.9}, "ωB97M-V against r²SCAN+rVV10": {"on_each_member's_sign": {"agree": 3, "disagree": 0}, "on_each_pair's_order": {"agree": 3, "disagree": 0}, "mean_difference": 0.207, "mean_absolute_difference_as_percent_of_the_mean_size": 52.5, "mean_absolute_difference_in_changes_between_members_as_percent_of_their_mean_size": 7.1}, "CCSD(T) on a cluster against r²SCAN+rVV10": {"on_each_member's_sign": {"agree": 3, "disagree": 0}, "on_each_pair's_order": {"agree": 3, "disagree": 0}, "mean_difference": 0.193, "mean_absolute_difference_as_percent_of_the_mean_size": 49.2, "mean_absolute_difference_in_changes_between_members_as_percent_of_their_mean_size": 7.1}, "RPBE against r²SCAN+rVV10": {"on_each_member's_sign": {"agree": 0, "disagree": 3}, "on_each_pair's_order": {"agree": 1, "disagree": 2}, "mean_difference": 1.05, "mean_absolute_difference_as_percent_of_the_mean_size": 266.1, "mean_absolute_difference_in_changes_between_members_as_percent_of_their_mean_size": 178.6}}}, {"quantity": "the adsorption energy, in eV", "methods_and_checks": ["Plane-wave PAW DFT on slabs in the DFT code, with no zero-point terms. A learned potential proposed the structures, r²SCAN+rVV10 converged them, and any other method is a single point on those. This sort of step missed our check against measurements. Against 4 measured apparent activation energies, of silanes with silica's OH and of water with Al–CH₃, with zero-point terms added, r²SCAN+rVV10 was off by 0.27 eV on average (31% of their mean size), and too low in 2. On the same structures the error was 0.26 eV (30%) in HSE06-D3(BJ), 0.28 eV (33%) in rev-vdW-DF2, 0.48 eV (56%) in RPBE. Of 5 differences over 0.3 eV between those cases, r²SCAN+rVV10 had the right sign in 3, and was off by 0.45 eV (55%) on average. One reference was measured in supercritical CO₂, and one is our slope through two measured rates. No barrier of a metal precursor, or on a nitride, was checked. As a rough test of energies, one molecule's ligand exchanges in r²SCAN+rVV10 released this share of a whole cycle's measured heat, which includes the film's condensation: 72% for Al₂O₃. RPBE has no dispersion term, so can put a state that dispersion binds, as it does a large adsorbed molecule, far too high. The methods' agreement is therefore also counted without it. A value “on a cluster” is a hybrid's on the slab, corrected to the named method on a cluster that is cut from it, and so isn't independent of that hybrid's."], "members": [{"member": "AlMe₂(OiPr) monomer", "r²SCAN+rVV10": -1.84, "CCSD(T) on a cluster": -1.84, "HSE06-D3(BJ)": -1.89, "rev-vdW-DF2": -1.58, "RPBE": -0.41, "ωB97M-V": -1.83}, {"member": "AlMe₂Cl monomer", "r²SCAN+rVV10": -1.78, "CCSD(T) on a cluster": -1.79, "HSE06-D3(BJ)": -1.9, "rev-vdW-DF2": -1.6, "RPBE": -0.81, "ωB97M-V": -1.75}, {"member": "AlMe₃ monomer", "r²SCAN+rVV10": -1.48, "CCSD(T) on a cluster": -1.5, "HSE06-D3(BJ)": -1.57, "rev-vdW-DF2": -1.3, "RPBE": -0.5, "ωB97M-V": -1.46}], "agreement": {"margin": 0.03, "all methods but CCSD(T) on a cluster and RPBE": {"on_each_member's_sign": {"agree": 3, "disagree": 0}, "on_each_pair's_order": {"agree": 2, "disagree": 0, "too_close_to_tell": 1}}, "all methods": {"on_each_member's_sign": {"agree": 3, "disagree": 0}, "on_each_pair's_order": {"agree": 1, "disagree": 2}}, "HSE06-D3(BJ) against r²SCAN+rVV10": {"on_each_member's_sign": {"agree": 3, "disagree": 0}, "on_each_pair's_order": {"agree": 2, "disagree": 0, "too_close_to_tell": 1}, "mean_difference": -0.0867, "mean_absolute_difference_as_percent_of_the_mean_size": 5.1, "mean_absolute_difference_in_changes_between_members_as_percent_of_their_mean_size": 19.4}, "rev-vdW-DF2 against r²SCAN+rVV10": {"on_each_member's_sign": {"agree": 3, "disagree": 0}, "on_each_pair's_order": {"agree": 2, "disagree": 0, "too_close_to_tell": 1}, "mean_difference": 0.207, "mean_absolute_difference_as_percent_of_the_mean_size": 12.2, "mean_absolute_difference_in_changes_between_members_as_percent_of_their_mean_size": 22.2}, "ωB97M-V against r²SCAN+rVV10": {"on_each_member's_sign": {"agree": 3, "disagree": 0}, "on_each_pair's_order": {"agree": 3, "disagree": 0}, "mean_difference": 0.02, "mean_absolute_difference_as_percent_of_the_mean_size": 1.2, "mean_absolute_difference_in_changes_between_members_as_percent_of_their_mean_size": 5.6}, "CCSD(T) on a cluster against r²SCAN+rVV10": {"on_each_member's_sign": {"agree": 3, "disagree": 0}, "on_each_pair's_order": {"agree": 3, "disagree": 0}, "mean_difference": -0.01, "mean_absolute_difference_as_percent_of_the_mean_size": 0.6, "mean_absolute_difference_in_changes_between_members_as_percent_of_their_mean_size": 5.6}, "RPBE against r²SCAN+rVV10": {"on_each_member's_sign": {"agree": 3, "disagree": 0}, "on_each_pair's_order": {"agree": 1, "disagree": 2}, "mean_difference": 1.13, "mean_absolute_difference_as_percent_of_the_mean_size": 66.3, "mean_absolute_difference_in_changes_between_members_as_percent_of_their_mean_size": 127.8}}}, {"quantity": "the reaction energy, in eV", "methods_and_checks": ["Plane-wave PAW DFT on slabs in the DFT code, with no zero-point terms. A learned potential proposed the structures, r²SCAN+rVV10 converged them, and any other method is a single point on those. This sort of step missed our check against measurements. Against 4 measured apparent activation energies, of silanes with silica's OH and of water with Al–CH₃, with zero-point terms added, r²SCAN+rVV10 was off by 0.27 eV on average (31% of their mean size), and too low in 2. On the same structures the error was 0.26 eV (30%) in HSE06-D3(BJ), 0.28 eV (33%) in rev-vdW-DF2, 0.48 eV (56%) in RPBE. Of 5 differences over 0.3 eV between those cases, r²SCAN+rVV10 had the right sign in 3, and was off by 0.45 eV (55%) on average. One reference was measured in supercritical CO₂, and one is our slope through two measured rates. No barrier of a metal precursor, or on a nitride, was checked. As a rough test of energies, one molecule's ligand exchanges in r²SCAN+rVV10 released this share of a whole cycle's measured heat, which includes the film's condensation: 72% for Al₂O₃. RPBE has no dispersion term, so can put a state that dispersion binds, as it does a large adsorbed molecule, far too high. The methods' agreement is therefore also counted without it. A value “on a cluster” is a hybrid's on the slab, corrected to the named method on a cluster that is cut from it, and so isn't independent of that hybrid's."], "members": [{"member": "AlMe₂(OiPr) monomer", "note": "In RPBE another of its products lies lower.", "r²SCAN+rVV10": -2.33, "HSE06-D3(BJ)": -2.37, "rev-vdW-DF2": -2.05, "RPBE": -0.75, "ωB97M-V": -2.35}, {"member": "AlMe₂Cl monomer", "r²SCAN+rVV10": -2.21, "HSE06-D3(BJ)": -2.31, "rev-vdW-DF2": -1.98, "RPBE": -1.09, "ωB97M-V": -2.21}, {"member": "AlMe₃ monomer", "note": "In RPBE another of its products lies lower.", "r²SCAN+rVV10": -1.78, "HSE06-D3(BJ)": -1.84, "rev-vdW-DF2": -1.57, "RPBE": -0.66, "ωB97M-V": -1.8}], "agreement": {"margin": 0.03, "all methods but RPBE": {"on_each_member's_sign": {"agree": 3, "disagree": 0}, "on_each_pair's_order": {"agree": 3, "disagree": 0}}, "all methods": {"on_each_member's_sign": {"agree": 3, "disagree": 0}, "on_each_pair's_order": {"agree": 2, "disagree": 1}}, "HSE06-D3(BJ) against r²SCAN+rVV10": {"on_each_member's_sign": {"agree": 3, "disagree": 0}, "on_each_pair's_order": {"agree": 3, "disagree": 0}, "mean_difference": -0.0667, "mean_absolute_difference_as_percent_of_the_mean_size": 3.2, "mean_absolute_difference_in_changes_between_members_as_percent_of_their_mean_size": 10.9}, "rev-vdW-DF2 against r²SCAN+rVV10": {"on_each_member's_sign": {"agree": 3, "disagree": 0}, "on_each_pair's_order": {"agree": 3, "disagree": 0}, "mean_difference": 0.24, "mean_absolute_difference_as_percent_of_the_mean_size": 11.4, "mean_absolute_difference_in_changes_between_members_as_percent_of_their_mean_size": 12.7}, "ωB97M-V against r²SCAN+rVV10": {"on_each_member's_sign": {"agree": 3, "disagree": 0}, "on_each_pair's_order": {"agree": 3, "disagree": 0}, "mean_difference": -0.0133, "mean_absolute_difference_as_percent_of_the_mean_size": 0.6, "mean_absolute_difference_in_changes_between_members_as_percent_of_their_mean_size": 3.6}, "RPBE against r²SCAN+rVV10": {"on_each_member's_sign": {"agree": 3, "disagree": 0}, "on_each_pair's_order": {"agree": 2, "disagree": 1}, "mean_difference": 1.27, "mean_absolute_difference_as_percent_of_the_mean_size": 60.4, "mean_absolute_difference_in_changes_between_members_as_percent_of_their_mean_size": 83.6}}}]}